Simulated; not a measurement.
{"formula": "C5H7N3O3", "space_group": "P2_1/c", "property": "electric field gradients and quadrupole couplings", "method": {"name": "r²SCAN+rVV10", "program": "dft", "known_error": "In our tests on 74 crystals, 83 quadrupole couplings of various elements lay typically 10% from the measured ones, and within 25% four times in five, though small ones can be far off."}, "notes": ["The gradients are for atoms at rest. Vzz is the tensor's principal value of largest size. A coupling is the size of eQVzz/h, for the isotope's tabulated quadrupole moment Q (Stone, IAEA, INDC(NDS)-0833, 2021). A site's number counts its element's sites in the structure's order.", "Our tests had no ²H, and no ¹⁴N in a molecule. Where water or a CH₃, NH₃ or NH₄ group turns, a measured coupling is an average, and can be far smaller.", "The remaining notes are on the crystal's structure and ground state.", "In a crystal of molecules, the gap in r²SCAN+rVV10 was typically 35 to 45% narrower than by G₀W₀ in our tests."], "caution": "Some of these results are doubtful; see the notes after them.", "structure": {"cell": {"a": 3.889, "b": 15.189, "c": 11.041, "beta": 100.38}, "sites": [["C", "4e", 0.0366, 0.1453, 0.1306], ["C", "4e", 0.0755, 0.0594, 0.3276], ["C", "4e", 0.1785, 0.7111, 0.2227], ["C", "4e", 0.2162, 0.7394, 0.829], ["C", "4e", 0.2288, 0.0985, 0.9543], ["H", "4e", -0.0291, 0.1013, 0.8963], ["H", "4e", 0.0389, 0.0756, 0.4203], ["H", "4e", 0.091, 0.5039, 0.2078], ["H", "4e", 0.2407, 0.7227, 0.1325], ["H", "4e", 0.3472, 0.0416, 0.3294], ["H", "4e", 0.3676, 0.1601, 0.9494], ["H", "4e", 0.378, 0.0438, 0.9276], ["O", "4e", 0.1946, 0.0814, 0.0807], ["O", "4e", 0.381, 0.6197, 0.9489], ["O", "4e", 0.4909, 0.1241, 0.735], ["N", "4e", 0.0155, 0.6363, 0.2504], ["N", "4e", 0.0805, 0.7199, 0.4203], ["N", "4e", 0.377, 0.6564, 0.8491]], "relaxed_in": "r²SCAN+rVV10", "starting_structure": "a measured one from the Crystallography Open Database"}, "values": {"sites": {"C1": {"Vzz_1e21_V_per_m2": 1.16, "asymmetry": 0.88}, "C2": {"Vzz_1e21_V_per_m2": 4.13, "asymmetry": 0.1}, "C3": {"Vzz_1e21_V_per_m2": -2.67, "asymmetry": 0.04}, "C4": {"Vzz_1e21_V_per_m2": 2.14, "asymmetry": 0.22}, "C5": {"Vzz_1e21_V_per_m2": 5.57, "asymmetry": 0.05}, "H1": {"Vzz_1e21_V_per_m2": 2.68, "asymmetry": 0.11, "isotope": "2H", "quadrupole_coupling_size_MHz": 0.185, "highest_NQR_line_MHz": 0.144}, "H2": {"Vzz_1e21_V_per_m2": 2.74, "asymmetry": 0.09, "isotope": "2H", "quadrupole_coupling_size_MHz": 0.189, "highest_NQR_line_MHz": 0.146}, "H3": {"Vzz_1e21_V_per_m2": 2.67, "asymmetry": 0.08, "isotope": "2H", "quadrupole_coupling_size_MHz": 0.184, "highest_NQR_line_MHz": 0.142}, "H4": {"Vzz_1e21_V_per_m2": 2.75, "asymmetry": 0.09, "isotope": "2H", "quadrupole_coupling_size_MHz": 0.19, "highest_NQR_line_MHz": 0.147}, "H5": {"Vzz_1e21_V_per_m2": 2.8, "asymmetry": 0.08, "isotope": "2H", "quadrupole_coupling_size_MHz": 0.193, "highest_NQR_line_MHz": 0.149}, "H6": {"Vzz_1e21_V_per_m2": 2.74, "asymmetry": 0.09, "isotope": "2H", "quadrupole_coupling_size_MHz": 0.189, "highest_NQR_line_MHz": 0.146}, "H7": {"Vzz_1e21_V_per_m2": 2.8, "asymmetry": 0.1, "isotope": "2H", "quadrupole_coupling_size_MHz": 0.193, "highest_NQR_line_MHz": 0.15}, "O1": {"Vzz_1e21_V_per_m2": 16.5, "asymmetry": 0.7, "isotope": "17O", "quadrupole_coupling_size_MHz": 10.2, "highest_NQR_line_MHz": 2.85}, "O2": {"Vzz_1e21_V_per_m2": -21.9, "asymmetry": 0.75, "isotope": "17O", "quadrupole_coupling_size_MHz": 13.5, "highest_NQR_line_MHz": 3.73}, "O3": {"Vzz_1e21_V_per_m2": -20.9, "asymmetry": 0.9, "isotope": "17O", "quadrupole_coupling_size_MHz": 12.9, "highest_NQR_line_MHz": 3.47}, "N1": {"Vzz_1e21_V_per_m2": -5.57, "asymmetry": 0.1, "Vzz_axis": "at 89° to its shortest bond (to C)", "isotope": "14N", "quadrupole_coupling_size_MHz": 2.75, "highest_NQR_line_MHz": 2.13}, "N2": {"Vzz_1e21_V_per_m2": -6.58, "asymmetry": 0.59, "Vzz_axis": "at 50° to its shortest bond (to C)", "isotope": "14N", "quadrupole_coupling_size_MHz": 3.25, "highest_NQR_line_MHz": 2.92}, "N3": {"Vzz_1e21_V_per_m2": -1.98, "asymmetry": 0.55, "Vzz_axis": "at 62° to its shortest bond (to O)", "isotope": "14N", "quadrupole_coupling_size_MHz": 0.978, "highest_NQR_line_MHz": 0.868}}}, "ground_state": {"method": "r²SCAN+rVV10", "program": "dft", "energy_above_hull_meV_per_atom": 405, "magnetic_order": "none"}, "notes_on_the_results": {"notes": ["By Löwdin's projections, N1's p orbital along the axis of Vzz holds 1.47 electrons, and the two across it 1.19 each on average; N2's p orbital along the axis of Vzz holds 1.55 electrons, and the two across it 1.21 each on average; N3's p orbital along the axis of Vzz holds 1.12 electrons, and the two across it 1.07 each on average. These counts move charge from anions to cations, so they compare only between sites with like neighbours, and to about 0.03 electron. In our tests such counts followed large changes of a gradient, but not always those of about 10%.", "Where the asymmetry is near 1, Vzz's sign and axis say little.", "The remaining notes are on the crystal's structure and ground state.", "Its volume ends 5% smaller than in the measured structure from which it began. The calculation leaves out thermal and zero-point expansion."]}, "run_times": {"this_property": ["r²SCAN+rVV10 single point with electric field gradients (72 atoms, 60 k-points): 25 s on 16 vCPUs (Intel Xeon).", "r²SCAN+rVV10 single point (72 atoms, 60 k-points): 43 s on 16 vCPUs (Intel Xeon).", "Together these used 18 vCPU-minutes."]}}